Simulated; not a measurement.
{"formula": "YIrB4", "space_group": "I4/mmm", "property": "optical response and colour of a metal", "method": {"name": "r²SCAN", "program": "dft", "known_error": "In our tests on 21 metals, its reflectance near 633 nm missed the measured one by 4 percentage points in the median, but by 19 to 28 in copper, TiN and AuAl₂, and in an earlier test by 38 in VN."}, "notes": ["The spectrum is that of independent particles, without local fields or spin–orbit coupling. The free electrons' damping isn't calculated, but taken as 0.1 eV. The transitions between bands are smeared by 0.1 eV, and their lifetimes, which would smooth peaks and dips, are left out.", "A reflectance is a flat surface's at normal incidence, and the colour is that of its mirror reflection in daylight. They and ε are means over polarisations. The film is free-standing and has that mean ε, and the sunlight is AM1.5G. The sphere is far smaller than the wavelength, and a value for a range is a mean over photon energy.", "The lowest plasmon is taken as the first energy at which ε₁ rises through zero with an ε₂ under 2, or under 5 if that zero is sharp. The strongest peak of energy loss can lie far higher. Over 8 eV ε₁ often grazes zero, so the plasmon can be many eV wide, and another zero could have counted. Its energy hasn't been tested against measurement."], "values": {"unscreened_plasma_energy_of_free_electrons_eV": 2.33, "least_unscreened_plasma_energy_over_polarisations_eV": 2.18, "polarisation_of_plasmon_and_onset": "none, as they are those of the mean ε", "lowest_plasmon_eV": 20.83, "interband_onset_eV": null, "reflectance_percent": {"450 nm": 45, "550 nm": 44, "633 nm": 42, "650 nm": 42}, "permittivity_at_633_nm": {"ε1": 13, "ε2": 13}, "interband_ε2": {"0.5 eV": 18, "0.75 eV": 21, "1 eV": 14, "1.25 eV": 14, "1.5 eV": 12, "2 eV": 14, "3 eV": 12, "5 eV": 10}, "colour_CIELAB": {"L*": 72, "a*": -1, "b*": -1, "C*": 1}, "sunlight_absorbed_by_an_opaque_piece_percent": 57, "daylight_through_a_10_nm_film_percent": 27, "width_of_hyperbolic_range_eV": 0.0, "absorption_of_a_small_sphere_in_water_um2_per_um3": {"400 to 700 nm": 11, "700 to 1350 nm": 5.1}, "mean_interband_ε2_from_800_to_2500_nm": 16}, "structure": {"cell": {"a": 7.88, "c": 8.489}, "sites": [["Y", "4d", 0, 0.5, 0.25], ["Y", "4e", 0, 0, 0.2817], ["Ir", "8i", 0.2408, 0, 0], ["B", "16l", 0.2356, 0.3923, 0], ["B", "16m", 0.236, 0.236, 0.1511]], "relaxed_in": "r²SCAN", "starting_structure": "a guess, made by putting other elements into another crystal's structure, and relaxing or resizing it with learned potentials"}, "ground_state": {"method": "r²SCAN", "program": "dft", "energy_above_hull_meV_per_atom": 0, "magnetic_order": "none"}, "notes_on_the_results": {"notes": ["The free electrons' plasma energy is 2.33 eV (2.4 across c and 2.2 along c). The mean ε₁ first rises through zero at 0.46 eV, but with an ε₂ of 23 that is too damped to count as a plasmon. The lowest zero that is sharp, or has little loss, is the plasmon at 20.83 eV.", "Up to 8 eV, the mean ε₂ of the transitions between bands has local peaks of 16 at 2.5 eV and 10 at 5.1 eV. It is already over 1 at 0.3 eV, the lowest energy that is looked at, so no onset is given. A clear window, in which it stays under 1 just above the plasmon, is looked for only where the plasmon lies under 5 eV.", "The absorption of a small sphere of it in water has no strong, clear peak between 0.5 and 5 eV, but rises to 34 μm² per μm³ by 5 eV. The sphere's plasmon needs ε₁ near −3.5 and a small ε₂.", "From 6.89 eV to 7.17 eV, ε₁ is negative for one polarisation and positive for another, and that is the widest of several such stretches. But to count as hyperbolic it has to be larger in size than ε₂ in both, and no such range is 0.05 eV wide. Within that stretch it comes nearest at 6.96 eV, where ε is 0.36 + 7.8i across c and −0.35 + 6.9i along c."]}, "run_times": {"this_property": ["r²SCAN single point with independent-particle optics (24 atoms, 6×6×6 k-mesh, 208 bands, k·p interpolation between the k-points): 3.3 min on 4 vCPUs (Intel Xeon)."]}}